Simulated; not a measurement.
{"formula": "Na3ScF6", "space_group": "P2_1/c", "property": "point defect", "of": {"defect": "O on F's site", "site": ["F", "4e", 0.1474, 0.1792, 0.4455]}, "method": {"name": "r²SCAN supercell at one k-point, searched from several starting structures in PBEsol, corrected for its size, and set against HSE06's band edges", "program": "VASP 6.6.1, with our DFT code for the band edges and the permittivity, and pydefect 0.10.1 for the correction", "known_error": "Twenty-four acceptors' levels were 0.26 eV from measured ones on average, and mostly too deep; formation energies were 0.5 eV off for Schottky and Frenkel pairs, nearly all in halides, and a like calculation of neutral oxygen vacancies was 0.8 eV off."}, "notes": ["Only the nearest neighbours are listed, so longer bonds may be left out.", "The remaining notes are on the crystal's structure and ground state.", "The gap of a halide in r²SCAN is typically 25 to 35% too narrow, by our tests."], "caution": "Some of these results are doubtful; see the notes after them.", "values": {"stable_charges": null, "transition_levels": null, "formation_energy_with_fermi_level_at_valence_band_top_eV": null, "formation_energy_with_fermi_level_in_mid_gap_eV": null}, "structure": {"cell": {"a": 5.536, "b": 5.792, "c": 9.666, "beta": 123.73}, "sites": [["Na", "2a", 0, 0, 0], ["Na", "4e", 0.221, 0.0596, 0.7399], ["Sc", "2d", 0.5, 0, 0.5], ["F", "4e", 0.1474, 0.1792, 0.4455], ["F", "4e", 0.2483, 0.7137, 0.4198], ["F", "4e", 0.3966, 0.0682, 0.2681]], "relaxed_in": "r²SCAN", "starting_structure": "a measured one from the Crystallography Open Database"}, "ground_state": {"method": "r²SCAN", "program": "our DFT code", "energy_above_hull_meV_per_atom": 0, "magnetic_order": "none"}, "notes_on_the_results": {"notes": ["Charges from +3 to −1 were calculated, in a supercell of 80 atoms whose images lie 11.1 Å apart. There, at one mean-value k-point, away from Γ, VASP relaxed 17 defect structures with PBEsol, and then, with r²SCAN, the best at each charge that the defect held. A relaxation stops, often at its first step in the second functional, once it is predicted to gain under 4 meV more in the first or 8 meV in the second, and that gain is counted. One that runs out of steps may have up to 50 meV left. The size correction (after Kumagai and Oba) uses a static permittivity of 7 to 67 by axis. Of three sites it is on the one that is lowest at a charge of −1, by 0.03 and 0.05 eV in PBEsol. Its other charges were started only there, and on another site its levels may differ.", "The band edges are HSE06's, by our DFT code, 9.3 eV apart. Aligned by the mean electrostatic potential, HSE06's valence-band top lies 1.05 eV below r²SCAN's, and its conduction-band bottom 0.29 eV above r²SCAN's, whose gap is 7.99 eV with the supercell's settings. Unless it is said below, a deep level stays put while those edges move, so its depth changes by that edge's shift.", "The defect's levels aren't settled, since at a charge of +2 a run didn't finish or didn't settle, and at a charge of +3 the whole cell rearranged. Started from the same rearrangement, the perfect supercell gains nothing that matters in PBEsol, so the rearrangement is the defect's own, and reaches too far for this cell.", "The study goes on without counting those runs of the defect, so none of the numbers below is settled. As the Fermi level rises through the gap, the defect's charge goes from +2 to +1, then 0, then −1. (+2/+1) lies 1.12 eV above the valence-band top and 8.21 eV below the conduction-band bottom. (+1/0) lies 2.23 eV above the valence-band top and 7.10 eV below the conduction-band bottom. (0/−1) lies 4.45 eV above the valence-band top and 4.88 eV below the conduction-band bottom. A missing state could only deepen the acceptor level.", "At a charge of −1, it has 1 Sc at 1.86 Å and 2 Na at 2.20 to 2.22 Å, where F had 1 Sc at 2.01 Å and 2 Na at 2.21 to 2.29 Å. At a charge of 0, with one unpaired electron and 91% of the atoms' spin on one O, it has 1 Sc at 2.07 Å and 3 Na at 2.26 to 2.47 Å, where F had 1 Sc at 2.01 Å and 2 Na at 2.21 to 2.29 Å. At a charge of +1, it has 1 F at 1.49 Å and 2 Na at 2.34 to 2.37 Å, where F had 1 Sc at 2.01 Å and 2 Na at 2.21 to 2.29 Å (of which 1 Sc is now 2.24 Å away), and lies 0.6 Å off the site, and one F atom has moved 0.9 Å towards the defect's site. At a charge of +2, with one unpaired electron and 66% of the atoms' spin on one O, it has 1 F at 1.41 Å and 1 Na at 2.37 Å, where F had 1 Sc at 2.01 Å and 2 Na at 2.21 to 2.29 Å (of which 1 Na is now 2.80 Å away and 1 Sc is now 2.38 Å away), and lies 0.4 Å off the site, and one F atom has moved 1.3 Å towards the defect's site.", "Formation energy, not settled: 1.75 eV with the Fermi level in mid-gap (−1.38 eV at the valence-band top and −2.91 eV at the conduction-band bottom), under the conditions of growth that favour the defect most, with chemical potentials, counted from the elements at 0 K, of −1.10 eV for O and −3.16 eV for F, in equilibrium with O₂ gas at 1000 K and 1 bar, solid NaF from the Materials Project and solid Sc₂O₃ from the Materials Project. Where the energy is below zero, the defect would form until it had moved the Fermi level.", "At a charge of 0 the defect can capture an electron from the conduction-band bottom, which frees 4.88 eV. Its luminescence isn't settled, since its levels aren't, so these numbers are only for information. The atoms then move, by 4.3 amu^½ Å in mass-weighted distance, and give 2.11 eV to phonons, so the emission peaks at 2.77 eV. Of that relaxation, 0.79 eV is the correction for the cell's size, mostly for the ions' polarisation beyond it. The motion and its forces are only those within the cell. By the forces that set off that motion, the phonons' mean energy is 51 meV, and so the Huang–Rhys factor is 42. That makes the band 0.77 eV wide at half its height in the cold, and 0.89 eV at 300 K. The two states' parabolas cross 0.91 eV up, which is the classical barrier to capture without light. Any error in HSE06's gap passes into these energies.", "At a charge of +3 and +2 at least one starting structure didn't settle, or rearranged the whole cell, and is left out.", "These further numbers aren't settled. Another state at a charge of +3 isn't counted, since the whole cell rearranged. If it is counted, then by r²SCAN's own states, at +3, +2, +1, 0 and −1, (+3/+2) lies 0.80 eV above the valence-band top."]}, "run_times": {"this_property": ["Our DFT code, r²SCAN single point (20 atoms, 36 k-points): 8 s on 4 vCPUs (AMD EPYC).", "Our DFT code, HSE06 single point with band energies (20 atoms, 24 k-points, bands at 8 k-points): 95 s on 16 vCPUs (AMD EPYC).", "Our DFT code, r²SCAN single point with band energies (20 atoms, 72 k-points, bands at 4 k-points): 17 s on 4 vCPUs (AMD EPYC).", "Our DFT code, r²SCAN DFPT Γ-point phonons, permittivity and Born charges with their ground state (20 atoms, 36 k-points, further k-points of its own for the field's response): 33 s on 16 vCPUs (AMD EPYC).", "pydefect, finite-size charge corrections, 20 runs: 2 to 4 s each on 4 vCPUs, summing to 55 s.", "Its runs, timed or not, include those on the perfect crystal, and any on an element, but not those behind its hull of competing phases."]}}